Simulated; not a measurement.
{"formula": "NaPt2Se3", "space_group": "P6_3mc", "property": "Bader charges", "method": {"name": "r²SCAN, with Bader's analysis of the density", "program": "our DFT code", "known_error": "In our tests on over 100 crystals, our DFT code's and VASP's mean charges of an element differed by 0.01 e in the median, and by about 0.3 e at most, in perchlorates, where our DFT code's match a calculation with all the electrons."}, "notes": ["Sites are numbered by element in the order of the structure's list, and are given only where an element's atoms differ by 0.05 e or more.", "A Bader charge is not an oxidation state: in a salt it's usually smaller, and in an alloy it also counts how the atoms share the space.", "Our own script averages the atoms' charges, and gives any maximum of the density on a bond between two like atoms of a non-metal or metalloid to those atoms.", "The values leave out spin–orbit coupling.", "The remaining notes are on the crystal's structure and ground state.", "The gap in r²SCAN is typically 20 to 30% too narrow, by our tests.", "With spin–orbit coupling a gap in r²SCAN is usually too narrow, so it needn't be nearer the real one than the gap without."], "caution": "The crystal's structure or ground state is in some doubt; see the notes after the results.", "values": {"mean_charges_e": {"Na": 0.86, "Pt": -0.05, "Se": -0.26}, "charges_of_unlike_sites_e": {"Pt1": 0.17, "Pt2": -0.12}, "mean_basin_volumes_Å3": {"Na": 10.5, "Pt": 22.6, "Se": 27.3}}, "structure": {"cell": {"a": 7.418, "c": 11.555}, "sites": [["Na", "2a", 0, 0, 0], ["Na", "2b", "1/3", "2/3", 0.1216], ["Pt", "2b", "1/3", "2/3", 0.8066], ["Pt", "6c", 0.1659, 0.8341, 0.314], ["Se", "6c", 0.16, 0.84, 0.7034], ["Se", "6c", 0.4988, 0.5012, 0.4194]], "relaxed_in": "r²SCAN", "starting_structure": "a calculated one from the Materials Project"}, "ground_state": {"method": "r²SCAN", "program": "our DFT code", "energy_above_hull_meV_per_atom": 0, "magnetic_order": "none"}, "notes_on_the_results": {"notes": ["The remaining notes are on the crystal's structure and ground state.", "The ground state's band edges weren't searched for again with spin–orbit coupling, so its gap with that may be too wide."]}, "run_times": {"this_property": ["Our DFT code, r²SCAN single point with Bader charges (24 atoms, 100 k-points): 71 s on 4 vCPUs (AMD EPYC)."]}}